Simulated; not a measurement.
{"formula": "Y5Pd2As", "space_group": "I4/mcm", "property": "relaxed structure and formation energy", "method": {"name": "r²SCAN", "program": "dft", "known_error": "On alloys and other crystals with few anions or none in our tests, it missed measured formation enthalpies by 0.05 eV per atom and volumes by 1.5% on average. Its competing phases and elements may have used any of our builds. Put on one zero, their energies agreed within 0.13 meV per atom in nine of ten, but about one magnetic run in fifty ended in another state."}, "notes": ["A learned potential took the relaxation's first steps, and DFT finished it. No distortion of lower symmetry was looked for, except any that an order of spins or orbitals brings, so the crystal may be unstable against one.", "The hull is built from a list of measured and predicted phases of these elements, in the same method. Most of those were relaxed by a learned potential and then loosely by DFT, which in a few left the potential's cell as it was.", "In our tests the cohesive energies of 22 transition metals missed by 0.4 eV per atom on average, and a compound carries its elements' errors in proportion.", "The states at the Fermi level are averaged over about 0.1 eV.", "A label such as Y1 counts that element's sites, in the structure's order.", "The formation energy is relative to hcp Y (ferromagnetic in r²SCAN, unlike the real metal; the moments lower that metal by about 40 meV per Y atom), fcc Pd (ferromagnetic in r²SCAN, unlike the real metal; the moments lower that metal by about 10 meV per Pd atom) and black As (not its usual form).", "Our list of phases has no other structure of this formula, so none was compared."], "values": {"formation_energy_eV_per_atom": -0.848, "energy_above_hull_meV_per_atom": 76, "cohesive_energy_eV_per_atom": 4.81, "band_gap_eV": 0.0, "states_at_fermi_level_per_eV_per_atom": 0.53, "unenhanced_sommerfeld_coefficient_mJ_per_K2_per_mol_of_atoms": 1.24, "density_g_per_cm3": 6.19, "volume_Å3_per_atom": 24.57, "magnetic_order": "none", "dimensions_of_bonding": 3, "is_polar": false, "nearest_neighbours_Å": {"Pd–Pd": 2.88, "Y–Pd": 2.92, "Y–As": 3.16}, "neighbours": {"Y1": "4 Pd at 2.92 Å, 8 Y at 3.49 Å and 2 As at 3.49 Å", "Y2": "3 Pd (1 at 2.99 and 2 at 3.03 Å), 2 As at 3.16 Å and 6 Y at 3.40 to 3.74 Å", "Pd": "1 Pd at 2.88 Å and 8 Y (2 at 2.92, 2 at 2.99 and 4 at 3.03 Å)", "As": "10 Y (8 at 3.16 and 2 at 3.49 Å)"}, "lowest_mixture_of_other_formulas": [{"formula": "Y3Pd", "space_group": "Pnma", "share_of_atoms": 0.5, "formation_energy_eV_per_atom": -0.481, "structure_is_from": "the Materials Project"}, {"formula": "YAs", "space_group": "Fm-3m", "share_of_atoms": 0.25, "formation_energy_eV_per_atom": -1.816, "structure_is_from": "the Materials Project"}, {"formula": "YPd", "space_group": "Cmcm", "share_of_atoms": 0.25, "formation_energy_eV_per_atom": -0.921, "structure_is_from": "the Materials Project"}], "energy_above_that_mixture_meV_per_atom": 76}, "structure": {"cell": {"a": 7.505, "c": 13.96}, "sites": [["Y", "4c", 0, 0, 0], ["Y", "16l", 0.16, 0.66, 0.1471], ["Pd", "8h", 0.3641, 0.8641, 0], ["As", "4a", 0, 0, 0.25]], "relaxed_in": "r²SCAN", "before_relaxation": {"source": "a guess, made by putting other elements into a known structure and scaling its cell", "space_group": "I4/mcm", "cell": {"a": 7.58, "c": 13.425}, "sites": [["Y", "4c", 0, 0, 0], ["Y", "16l", 0.156, 0.656, 0.1426], ["Pd", "8h", 0.3636, 0.8636, 0], ["As", "4a", 0, 0, 0.25]]}}, "notes_on_the_results": {"notes": ["No lower state came from starting with parallel spins."]}, "run_times": {"relaxation_and_ground_state": ["The learned potential PET-MAD, first guess at the structure, which DFT may not use (16 atoms): 10 s on 4 vCPUs (AMD EPYC).", "r²SCAN single point, 3 runs (16 atoms): from 17 s (3×3×3 k-mesh, spin-polarised) to 36 s (5×5×5 k-mesh, light settings) on 4 vCPUs (Intel Xeon), summing to 82 s.", "r²SCAN single point, 2 runs (16 atoms, 5×5×5 k-mesh, spin-polarised, light settings): 13 to 15 s each on 16 vCPUs (Intel Xeon).", "r²SCAN relaxation (16 atoms, 5×5×5 k-mesh, 6 steps): 21 s on 16 vCPUs (Intel Xeon).", "r²SCAN single point with band energies (16 atoms, 147 k-points, bands at 70 k-points): 11 s on 16 vCPUs (AMD EPYC).", "Together these used 22 vCPU-minutes."]}}